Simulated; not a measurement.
{"film": "amorphous In–Ga–Zn oxide (In:Ga:Zn = 4:2:3)", "defect": "one H in an oxygen vacancy", "method": "Plane-wave PAW DFT in VASP 6.6.1, with the potentials In_d, Ga_d_GW, Zn, O and H, at 450 eV, in a periodic amorphous cell of about 72 metal atoms, made self-consistent at the one k-point (¼, ¼, ¼). Each run begins with a rough one in PBEsol, which in a charged cell gives a BRMIX warning, as it starts from neutral atoms. Every run is a single point at a structure that r²SCAN relaxed in our DFT code, in a cell that a learned potential had quenched. A defect's structure is a minimum from a search about one site. It needn't be the lowest there, nor its charge the stable one. The cell has one defect for about 100 O, and a uniform background cancels any charge. Its O are matched to the perfect film's by the least movement, which also names any vacant site, and a distance from the defect is from the nearest of that site and its H. r²SCAN and LAK are meta-GGAs, and HSE06 is a screened hybrid. A shift is a core electron's binding energy, as XPS sees it, less its element's mean in the perfect cell. An initial-state shift has no hole, and is that of the depth of r²SCAN's 1s level, for the metals too. A shift with the hole comes from the cost in total energy of taking an electron from one atom's O 1s, In 3d, Ga 2p or Zn 2p shell and out of the cell, while the valence electrons relax, without spin, and the atoms and the other core electrons are held. That cost less the 1s level's depth is set against its mean over eight O, or two atoms of that metal, drawn at random from the perfect cell, and the difference is added to the initial-state shift. A defect's cell is aligned with the perfect one on the levels of the half of the atoms that lie furthest from the defect. The atoms described are any hydroxyl's O, the nearest metal to any H on metal and, where electrons are trapped, the nearby metal or pair of metals whose spheres gain most s electrons in r²SCAN. Beside an H, those must also match the metals that hold the electrons in our DFT code. If that leaves no O or no metal, the most changed one is added, which is that within 4 Å whose 1s level the defect moves most, up or down. In, Ga and Zn count as bonded to O within 2.65, 2.35 and 2.5 Å, and to H within 2.45, 2.2 and 2.25, and H to O within 1.3.", "film's_making": "The film is modelled by 6 cubic, periodic and stoichiometric cells of 168 atoms, with no surface and no hydrogen of their own. A learned potential cooled each from a melt, at 10 K/ps from 1,900 to 700 K, at no pressure. 2 more of this film's cells were dropped for beginning to crystallise. r²SCAN relaxed the cells to zero pressure, though a cube keeps a shear stress of about 1 GPa, and aged them: it put a vacancy (neutral, and +2) or a proton at each O, or a hydride beside each metal atom, relaxed, undid that and relaxed again, and kept any form that was over 0.04 eV lower with no O–O or metal–metal bond. A wider search can still find lower ones. A sputtered or ALD film isn't made so, and its structure may differ.", "known_errors": "An initial-state shift can have the wrong sign beside a defect: in our first 450 or so defects, r²SCAN's hole added 0.4 to 1.0 eV at a hydroxyl, and took 0.3 to 1.0 eV from a metal with trapped electrons, 0.2 ± 0.1 from a hydride's metal and 0.1 ± 0.2 from an O beside a vacancy. Beside a charged defect that was alone, with no free carriers, the shifts would be roughly 0.2 eV higher for each positive charge and lower for each negative one, which can be 100% of them, and that isn't added. The few drawn atoms leave the zero of the shifts with a hole unsure by about 0.04 eV, or 8% of a shift of 0.5 eV. In five defects' cells, a cutoff of 600 eV or four k-points moved r²SCAN's shifts by at most 0.01 eV, or 2% of their mean size. Between gases, such shifts were within about 5% of those of PySCF with all electrons, though each metal had only two or three gases. No larger cell was tried, and no second code has repeated a film.", "lab_check": "Against hydroxyls' measured O 1s shifts in eight crystalline hydroxides and oxyhydroxides, r²SCAN's were 14% (0.16 eV) off on average, mostly too small, which passes our bar of 25%. LAK's and HSE06's were 12% off. In amorphous InGaZnO₄, ZnGa₂O₄ and ZnAl₂O₄, seven separations of O 1s from a metal's line, less the same in that metal's own oxide, were 92% (0.23 eV) off in r²SCAN, which misses that bar, though the sources themselves scatter by 0.1 to 0.3 eV. The shifts of metal–metal bonds in GaSe and InSe had the right sign and were 33% too small, but are too few for a test. No shift at a vacancy or a hydride was checked.", "series": "XPS shifts: single H atoms in oxygen vacancies in amorphous In–Ga–Zn oxide (In:Ga:Zn = 4:2:3)", "cell": {"name": "cell 1, site 121", "atoms_with_no_defect": "In32 Ga16 Zn24 O96", "side_Å": 12.83, "film's_density_g/cm³": 6.04}, "charge": "−1", "hydrogen_is": "H on metal", "metals_about_the_vacant_site_in_the_perfect_film": "In2Ga2", "atoms_within_4_Å_of_the_defect_or_described_below,_by_their_numbers_in_this_cell,_xyz_in_Å": "the vacant site: 1.09 -0.59 1.83; H 167: 0.00 0.00 0.00; Ga 37: 0.99 1.09 -0.35; In 15: 0.93 0.47 2.93; Zn 56: 2.44 -1.65 1.95; O 165: -1.86 -0.94 0.52; In 12: -0.72 -1.97 1.99; Ga 46: -2.30 0.41 -0.70; O 125: -1.30 -0.10 -2.13; In 17: -0.73 -2.02 -1.31; O 123: 1.24 1.97 1.28; O 132: 2.61 0.22 -0.78; O 133: 1.27 -2.49 -0.81; O 100: 0.70 2.27 -1.73; O 97: -0.04 -0.37 4.62; O 110: 3.63 -1.08 3.47; O 118: 2.23 -3.56 1.70; O 134: -2.31 2.20 -0.31; Ga 42: 2.46 -1.39 -1.68; O 157: -0.92 1.80 3.02; O 135: 2.55 1.79 3.72; Zn 69: -0.36 1.18 -3.19; Zn 66: -1.39 2.88 1.46; O 94: 4.22 -1.96 0.86; O 137: -0.38 -3.46 3.42; O 117: -0.86 -3.50 0.43; Ga 44: 2.72 2.70 2.07; O 113: 1.53 -1.10 -3.22; O 160: -2.55 -1.28 3.07; O 114: 1.86 -3.02 4.79; Zn 64: 1.43 -4.31 3.24", "about_this_form": ["A wider search in r²SCAN has since found a lower form at this site and charge.", "Its H is bonded as at charge +1, and metals nearby trap the two further electrons. Except in Ga-rich films with no In, such forms nearly always lie over their site's form at +1 in HSE06, even with the Fermi level at the conduction edge."], "atoms": [{"line": "O 1s of atom 165", "is": "the most changed O within 4 Å", "neighbours_(and_how_many_O_each_metal_has)": "Ga at 1.87 Å (4 O), In at 2.13 Å (4 O), In at 2.28 Å (6 O), In at 2.40 Å (6 O); H at 2.15 Å", "from_the_defect_Å": 2.15, "in_the_perfect_film": "Ga at 1.89 Å (4 O), Ga at 1.92 Å (5 O), In at 2.29 Å (5 O), In at 2.30 Å (6 O)", "moved_from_there_Å": 1.37, "initial-state_shift_in_r²SCAN_eV": -0.04, "of_which_the_change_from_the_perfect_film_eV": -0.41, "shift_with_the_hole_eV": {"r²SCAN": -0.2, "LAK": -0.22, "HSE06": -0.19}}, {"line": "Ga 2p of atom 37", "is": "the nearest metal to an H on metal", "neighbours": "O at 1.84, 1.86 and 1.89 Å; H at 1.52 Å; nearest metal In at 3.05 Å", "from_the_defect_Å": 1.52, "in_the_perfect_film": "O at 1.89, 1.90, 1.92, 1.95 and 2.14 Å; nearest metal Ga at 3.19 Å", "moved_from_there_Å": 0.62, "initial-state_shift_in_r²SCAN_eV": 0.07, "of_which_the_change_from_the_perfect_film_eV": -0.2, "shift_with_the_hole_eV": {"r²SCAN": -0.08, "LAK": -0.07, "HSE06": -0.1}}, {"line": "In 3d of atom 15", "is": "a metal with a share of the trapped electrons", "neighbours": "O at 2.13, 2.23, 2.25 and 2.27 Å; nearest metal Zn at 2.78 Å", "from_the_defect_Å": 1.54, "in_the_perfect_film": "O at 2.04, 2.15, 2.17, 2.17, 2.21 and 2.49 Å; nearest metal Ga at 2.92 Å", "moved_from_there_Å": 0.63, "s_electrons_gained_in_r²SCAN": 0.1, "initial-state_shift_in_r²SCAN_eV": 0.6, "of_which_the_change_from_the_perfect_film_eV": 0.59, "shift_with_the_hole_eV": {"r²SCAN": 0.06, "LAK": 0.06, "HSE06": 0.07}}], "other_atoms_within_4_Å": {"columns": "the atom (and its neighbours), its distance from the defect in Å, its initial-state shift in r²SCAN, and the change in that from the perfect film, in eV", "rows": ["Zn 56 (3 O, was 4 O) 1.73 0.86 1.04", "In 12 (4 O, was 5 O) 2.28 0.51 0.44", "Ga 46 (4 O) 2.44 0.14 0.01", "O 125 (InGaZn) 2.50 -0.05 0.37", "In 17 (6 O) 2.52 -0.05 0.10", "O 123 (InGa2) 2.62 0.16 0.06", "O 132 (InGa2) 2.74 0.45 -0.04", "O 133 (In2Ga) 2.91 -0.29 0.15", "O 100 (InGaZn2, was InGaZn) 2.94 0.05 0.33", "O 97 (In3Zn) 3.03 -0.20 0.14", "O 110 (In3Zn) 3.06 0.05 0.09", "O 118 (In2Zn2) 3.18 -0.28 0.06", "O 134 (InGaZn2) 3.21 0.64 0.18", "Ga 42 (4 O) 3.29 -0.27 -0.06", "O 157 (In2Zn2) 3.34 0.40 0.36", "O 135 (In2Ga2) 3.37 0.55 -0.01", "Zn 69 (4 O) 3.42 0.16 0.21", "Zn 66 (4 O) 3.52 0.41 0.07", "O 94 (In2GaZn) 3.55 0.00 -0.11", "O 137 (In2Zn2) 3.59 -0.04 -0.09", "O 117 (In3Zn) 3.63 -0.09 -0.01", "Ga 44 (4 O) 3.69 0.06 0.01", "O 113 (InGa2) 3.73 -0.54 -0.14", "O 160 (In4, was In3) 3.90 0.00 0.08", "O 114 (In2Zn2) 3.91 -0.63 0.05", "Zn 64 (4 O) 3.99 -0.54 -0.01"]}, "initial-state_shifts_in_r²SCAN_of_the_cell's_95_O": {"mean_change_from_the_perfect_film_of_the_18_within_4_Å_eV": 0.06, "greatest_eV": {"here": 0.64, "at_the_same_sites_in_the_perfect_film": 0.69}, "number_over_+0.8_eV": {"here": 0, "at_the_same_sites_in_the_perfect_film": 0}}, "rough_addition_to_the_shifts_beside_the_defect_if_it_were_alone,_with_no_background_or_free_carriers,_as_a_point_charge_in_the_film's_calculated_static_permittivity_eV": -0.2, "mean_seconds_for_one_hole_on_16_vCPUs,_with_the_last_two_starting_from_r²SCAN's_orbitals": {"the start in PBEsol": 252, "r²SCAN": 401, "LAK": 474, "HSE06": 2856}, "run_times": ["r²SCAN ground state, with core levels and field gradients, in VASP, 2 runs (168 atoms): 425 to 652 s each on 16 vCPUs (AMD EPYC, Intel Xeon).", "single points with a core hole in r²SCAN, then LAK, then HSE06, in VASP, 3 runs (168 atoms): 3,181 to 5,300 s each on 16 vCPUs (AMD EPYC, Intel Xeon).", "LAK ground state, with core levels and field gradients, in VASP (168 atoms): 648 s on 16 vCPUs (Intel Xeon).", "HSE06 ground state, with core levels and field gradients, in VASP (168 atoms): 2,978 s on 16 vCPUs (Intel Xeon)."]}